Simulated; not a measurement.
{"formula": "CaV4O8", "space_group": "C2/m", "property": "relaxed structure and formation energy", "method": {"name": "r²SCAN+U (U = 1 eV on V)", "program": "dft", "known_error": "On oxides and halides with a U in our tests, it missed measured formation enthalpies by 0.03 eV per atom and volumes by 1% on average. Its competing phases and elements may have used any of our builds. Put on one zero, their energies agreed within 0.13 meV per atom in nine of ten, but about one magnetic run in fifty ended in another state."}, "notes": ["A learned potential took the relaxation's first steps, and DFT finished it. No distortion of lower symmetry was looked for, except any that an order of spins or orbitals brings, so the crystal may be unstable against one.", "The hull is built from a list of measured and predicted phases of these elements, in the same method. Most of those were relaxed by a learned potential and then loosely by DFT, which in a few left the potential's cell as it was.", "The energies of the metals with a U, and of O₂, F₂ and Cl₂, each have a shift that is fitted to measured formation enthalpies.", "A label such as V1 counts that element's sites, in the structure's order.", "Through its 6 O, Ca shares faces with 2 V, and corners with 12 V. Through its 6 O, V1 shares edges with 6 V, and corners with 4 Ca. Through its 6 O, V2 shares a face with 1 Ca, edges with 6 V, and corners with 2 Ca.", "The formation energy is relative to fcc Ca, V's fitted energy and O₂'s fitted energy.", "In our tests on oxides, the gap in r²SCAN with a U missed measured ones by 0.5 eV on average, and was about as often too wide as too narrow.", "r²SCAN+U can choose the wrong magnetic order, or give one to a crystal that really has none."], "caution": "Some of these results are doubtful; see the notes after them.", "values": {"formation_energy_eV_per_atom": -2.609, "energy_above_hull_meV_per_atom": 90, "band_gap_eV": 0.5, "gap_is_direct": false, "least_direct_gap_eV": 0.62, "density_g_per_cm3": 3.75, "volume_Å3_per_atom": 12.68, "magnetic_order": "ferromagnetic", "kind_of_order_is_decided_in_this_method": false, "net_moment_μB_per_formula_unit": 6.0, "dimensions_of_bonding": 3, "is_polar": false, "nearest_neighbours_Å": {"V–O": 1.77, "Ca–O": 2.38}, "neighbours": {"Ca": "6 O (4 at 2.38 and 2 at 2.39 Å)", "V1": "6 O (2 at 1.97, 2 at 2.02 and 2 at 2.04 Å) [VO₆ octahedron, angles 83 to 102°]", "V2": "6 O at 1.77 to 2.05 Å [VO₆ octahedron, uneven bonds, angles 82 to 105°]", "O1": "3 V (2 at 1.97 and 1 at 2.05 Å) and 1 Ca at 2.39 Å", "O2": "3 V (1 at 1.77 and 2 at 2.04 Å)", "O3": "3 V (1 at 1.94, 1 at 2.02 and 1 at 2.04 Å) and 1 Ca at 2.38 Å"}, "shortest_distances_of_other_pairs_Å": {"V–V": 2.86, "Ca–V": 3.02}, "lowest_mixture_of_other_formulas": [{"formula": "CaV2O5", "space_group": "Pmmn", "share_of_atoms": 0.615, "formation_energy_eV_per_atom": -2.814, "structure_is_from": "the Materials Project"}, {"formula": "V2O3", "space_group": "C2/c", "share_of_atoms": 0.385, "formation_energy_eV_per_atom": -2.517, "structure_is_from": "the Materials Project"}], "energy_above_that_mixture_meV_per_atom": 90}, "structure": {"cell": {"a": 10.045, "b": 5.923, "c": 7.488, "beta": 132.26}, "sites": [["Ca", "2a", 0, 0, 0], ["V", "4h", 0, 0.2411, 0.5], ["V", "4i", 0.2814, 0, 0.5439], ["O", "4i", 0.0074, 0, 0.326], ["O", "4i", 0.512, 0, 0.6908], ["O", "8j", 0.2341, 0.2408, 0.313]], "relaxed_in": "r²SCAN+U (U = 1 eV on V)", "before_relaxation": {"source": "a calculated one from the Alexandria database", "space_group": "C2/m", "cell": {"a": 10.523, "b": 5.923, "c": 7.518, "beta": 131.73}, "sites": [["Ca", "2a", 0, 0, 0], ["V", "4h", 0, 0.2511, 0.5], ["V", "4i", 0.2699, 0, 0.5509], ["O", "4i", 0.0122, 0, 0.3289], ["O", "4i", 0.4974, 0, 0.677], ["O", "8j", 0.2334, 0.2391, 0.3074]]}}, "notes_on_the_results": {"notes": ["Another structure of this formula, one from the Materials Project in space group Cm, lies 5 meV per atom above the crystal, which counts as a tie, and its volume is about 11% smaller.", "The magnetic order is undecided, since the lowest states are too close to rank with confidence.", "Occupations of the d shells' natural orbitals, out of 1 for each spin, with U = 1 eV on V: V1, majority 0.93, 0.92, 0.27, 0.26, 0.16 and minority 0.23 × 2, 0.10, 0.09 × 2; V2, majority 0.98, 0.38, 0.31, 0.26 × 2 and minority 0.31, 0.28, 0.17, 0.16, 0.11.", "The electrons with a U may settle in several states, and this is the lowest that a search found in this cell.", "The band gap is indirect, from the zone-boundary point k = (1, 0, −1) to a point near k = (0, 0.43, 0). Both edges of the gap belong to the majority spin. The least direct gap within one spin lies at the zone-boundary point k = (1, 0, −1). Here k is in the reciprocal axes of the conventional cell."]}, "run_times": {"relaxation_and_ground_state": ["The learned potential PET-OMat, first guess at the structure, which DFT may not use (13 atoms): 9 s on 4 vCPUs (AMD EPYC).", "r²SCAN+U single point, 12 runs (13 atoms): from 10 s (32 k-points, spin-polarised, light settings) to 33 s (108 k-points, spin-polarised, light settings) on 4 vCPUs (AMD EPYC), summing to 4.0 min.", "r²SCAN+U single point, 26 runs (spin-polarised): from 10 s (26 atoms, 60 k-points, light settings) to 39 s (13 atoms, 240 k-points) on 16 vCPUs, summing to 8.3 min.", "r²SCAN+U search for the lowest filling of the orbitals, 2 runs (13 atoms, 16 k-points, spin-polarised, light settings): 10 to 70 s each on 4 vCPUs (AMD EPYC).", "r²SCAN+U relaxation, 5 runs (spin-polarised): from 20 s (13 atoms, 108 k-points, 10 steps) to 63 s (26 atoms, 54 k-points, 16 steps) on 16 vCPUs (AMD EPYC), summing to 3.8 min.", "r²SCAN+U single point with band energies, 3 runs (13 atoms, 240 k-points, spin-polarised): from 13 s (bands at 15 k-points) to 26 s (bands at 207 k-points) on 16 vCPUs (AMD EPYC), summing to 54 s.", "Together these used 3.8 vCPU-hours."]}}